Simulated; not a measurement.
{"formula": "CaAu6Al4", "space_group": "P-6m2", "property": "orbital make-up of the electronic states", "method": {"name": "r²SCAN, with Löwdin's projections of the states", "program": "our DFT code", "known_error": "In our tests on 61 crystals, our DFT code and VASP agreed within 0.05 eV on a centre and 1 point on a share nine times in ten, but another choice of orbitals often changes a share by 10 to 60% of itself, and typically moves a centre by 0.1 eV, or by 0.3 for an early metal's d and 0.7 for a metal's p."}, "notes": ["Our DFT code projects the states on free atoms' orbitals, made orthogonal by Löwdin's method, and our own script averages over energy, so counts and shares are approximate.", "A shell's centre is the mean energy of the middle 80% of its filled states, over all its element's atoms, and its marks are the means around their 10% and 90% points. Its count includes its share of the bonds, so a formally empty shell has one too.", "Energies are from the Fermi level, and states are counted down to −12 eV, or −17 for Al 3p. A shell may have gaps between its marks, so its centre is a mean and needn't be a level. Weight in a distant band can pull a mark far out, and the centre too.", "Densities of states are of both spins, and are converged to about 5%, except beside narrow peaks and in dips. Those at the Fermi level are averaged over about 0.1 eV, so beside a steep edge they take in its tail.", "The rest of the states lies in shells that aren't named, such as most elements' outer s, or in no orbital, as between the atoms. Most metals' empty p shells aren't projected on, so their neighbours' counts and shares take in part of that weight.", "The empty d shell of Ca is projected on for the shares, and not for the counts.", "The d shell of Ca is wide enough to take in part of the neighbours' states, so its weight at the Fermi level can be too high.", "These states are calculated without spin–orbit coupling, which would split Au 5d."], "values": {"filled_shells": {"Au 5d": {"electrons_per_atom": 9.6, "centre_eV": -5.4, "lower_mark_eV": -6.9, "upper_mark_eV": -3.9}, "Al 3p": {"electrons_per_atom": 2.5, "centre_eV": -4.06, "lower_mark_eV": -8.0, "upper_mark_eV": -0.7}}, "states_at_the_fermi_level_per_eV_per_atom": 0.31, "mean_states_per_eV_per_atom_in_ranges_from_the_fermi_level": {"−1.5 to 0 eV": 0.33, "−0.3 to 0 eV": 0.28, "0 to 0.3 eV": 0.35, "0 to 1.5 eV": 0.27}, "shares_at_the_fermi_level_percent": {"Al 3p": 42, "Au 5d": 16, "Ca 3d": 12, "the rest": 31}, "states_at_the_fermi_level_per_eV_per_atom_of_its_element": {"Ca 3d": 0.4, "Au 5d": 0.088, "Al 3p": 0.35}}, "structure": {"cell": {"a": 7.389, "c": 4.222}, "sites": [["Ca", "1a", 0, 0, 0], ["Au", "3j", 0.5338, 0.4662, 0], ["Au", "3k", 0.1945, 0.8055, 0.5], ["Al", "1c", "1/3", "2/3", 0], ["Al", "3k", 0.8004, 0.1996, 0.5]], "relaxed_in": "r²SCAN", "starting_structure": "a calculated one from the Alexandria database"}, "ground_state": {"method": "r²SCAN", "program": "our DFT code", "energy_above_hull_meV_per_atom": 47, "magnetic_order": "none"}, "notes_on_the_results": {"notes": ["Within 1.5 eV of the Fermi level the density of states, per eV and atom and averaged over about 0.1 eV, is highest (0.40) at −0.90 eV. Within 1.5 eV of the Fermi level it is lowest (0.19) at +1.05 eV."]}, "run_times": {"this_property": ["Our DFT code, r²SCAN single point with density of states, 2 runs (11 atoms, 324 k-points, 1,936-point k-mesh for the density of states): 25 to 31 s each on 16 vCPUs (AMD EPYC).", "Of these, the runs added for the analysis of the shells (methods run: r²SCAN) used 8.3 vCPU-minutes.", "Of these, the runs added for the analysis of the Fermi level (methods run: r²SCAN) used 6.7 vCPU-minutes.", "A calculation may also rest on runs that weren't added for it."]}}